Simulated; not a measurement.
{"step": "CH2CN* + O* → CHCN* + OH*", "face": "Mo(110)", "about": "Part of a network of reactions for the thermal atomic layer deposition of Mo on itself. The slab was cut from the crystal at rev-vdW-DF2's lattice (a = 3.149 Å), and is 6.7 Å thick, with its lowest 50% of atoms held. In rev-vdW-DF2's tests of this slab with Cl, CO and an adatom, a finer k-mesh than the energies' moved an energy of adsorption by up to 0.03 eV (1.5%), a wider cell (where the site was the same) by 0.02 eV (0.8%), and more held layers by 0.02 eV (0.9%), where the percentages are of those energies' mean size. ", "method": "Plane-wave PAW DFT in our DFT code. rev-vdW-DF2 made the structures and vibrations, from starts that learned potentials proposed, and r²SCAN+rVV10, optB88-vdW and RPBE are single points on those structures. optB88-vdW is close kin to rev-vdW-DF2, so their agreement shows little, and RPBE has no dispersion, so it binds large fragments too weakly. A star marks what is adsorbed. Each fragment is alone in its cell on a clean face, where a film that grows is crowded and rough. Energies are electronic, with no zero-point energy unless they say so. The slab is Mo64, with its lowest 32 atoms held, in a cell of 1.12 nm² by 22.5 Å, with a dipole correction. Its k-mesh is 2×2 shifted for structures and 3×3 for energies, which are extrapolated from a Gaussian smearing of 0.2 eV. Each energy had a search for lower electronic states. rev-vdW-DF2's also tested for a magnet, and the other methods have spin only where it found one. Wavenumbers are with the slab held still, so by the reduced mass the stretch of a bond to one of its atoms is too low, by up to about half where that atom is much the lighter. Reactants and products are each at their lowest found, and apart, from runs that aren't among those timed here. Atoms count as bonded within 1.22 times the sum of their covalent radii plus 0.1 Å, and hollows of different stacking aren't told apart.", "search": "The learned potential PET-MAD began 18 scans and 40 guesses with the bonds half made, and refined the lowest, which it also tried at 24 other places. Another learned potential climbed from 32 copies of the lowest tops. DFT tried 4 of the lowest paths, and a lower one may exist. Moves between sites and conformers are taken to be faster than the step. One calculator jumped between all these structures, which is the likely cause of any warning on its trajectory's energy.", "known_errors": ["Against 15 barriers of small molecules on Ru, Rh, Ir and NiAl, derived from measurements (three are those of functionals that match molecular beams, one of them RPBE), the mean absolute error was 0.41 eV (46% of the mean size) in rev-vdW-DF2, 0.50 (55%) in r²SCAN+rVV10, 0.35 (39%) in optB88-vdW and 0.16 (18%) in RPBE. On average rev-vdW-DF2 put the 7 from the gas 0.56 eV (77%) too low, the 5 splittings on the surface 0.29 eV (31%) too low and the 3 recombinations 0.28 eV (22%) too high. In rev-vdW-DF2, 29 differences between them of over 0.2 eV (0.87 on average) were 58% off, and 86% had the right sign. So rev-vdW-DF2 missed our pass mark (0.2 eV and 25%, with differences under 50% off and 85% right in sign). RPBE met it. Trends between faces are barely tested. No measured case had a halogen, a precursor or a large ligand, or was on Mo or a silicide.", "A random 162 steps were searched again on PET-MAD alone, about three times as hard and from another seed. In rev-vdW-DF2 its top was over 0.1 eV lower (about 14% of a typical barrier) in 24, and that much higher in 11. Only 10 of the lower ones were converged saddles that lead to the products, and those were at most 0.5 eV lower.", "As a test of the program alone, VASP made r²SCAN+rVV10 single points on the same structures for 1099 steps of smaller fragments without spin. Its barriers differed from our DFT code's by a mean 0.004 eV (0.6% of their mean size), and by at most 0.03."], "outcome": "The top is a saddle that was converged on DFT's forces, with a negative curvature along its mode. DFT relaxations from its two sides gave the structures before and after it. Those could stop at 0.05 eV/Å, so either may be a shelf and no true minimum.", "top_above_the_reactants_eV": {"rev-vdW-DF2": 1.66, "r²SCAN+rVV10": 1.71, "optB88-vdW": 1.73, "RPBE": 1.71, "range": "0.07 eV, 4% of their mean size (0.07 eV without RPBE)"}, "reaction_energy_eV": {"rev-vdW-DF2": 0.84, "r²SCAN+rVV10": 0.81, "optB88-vdW": 0.93, "RPBE": 0.93, "range": "0.12 eV, 14% of their mean size (0.12 eV without RPBE)", "signs": "agree"}, "rates": {"about": "By transition-state theory, at kT/h over the highest in free energy of the top and the two sides, with no tunnelling, diffusion or count of equivalent paths. Where two fragments meet, a constant is per site, and is to be multiplied by both coverages. The adsorbate's atoms vibrate harmonically on a rigid slab, with imaginary modes and those under 50 cm⁻¹ raised to that, which understates the entropy of what is loosely bound.", "°C": [200, 300, 400], "forward": {"rev-vdW-DF2_zero_point_change_to_the_top_eV": -0.14, "rev-vdW-DF2_prefactor_over_the_top_at_300_°C_per_s": "5.5e+12", "log10_rate_constant_per_s": {"rev-vdW-DF2": [-3.4, -0.6, 1.4], "r²SCAN+rVV10": [-4.0, -1.0, 1.1], "optB88-vdW": [-4.3, -1.3, 0.9], "RPBE": [-4.0, -1.0, 1.1], "range": [0.9, 0.7, 0.5], "range_without_RPBE": [0.9, 0.7, 0.5]}}, "backward": {"rev-vdW-DF2_zero_point_change_to_the_top_eV": -0.1, "rev-vdW-DF2_prefactor_over_the_top_at_300_°C_per_s": "5.1e+12", "log10_rate_constant_per_s": {"rev-vdW-DF2": [5.0, 6.4, 7.3], "r²SCAN+rVV10": [4.2, 5.7, 6.7], "optB88-vdW": [5.2, 6.5, 7.4], "RPBE": [5.4, 6.7, 7.6], "range": [1.2, 1.0, 0.9], "range_without_RPBE": [1.0, 0.8, 0.7]}}}, "in_rev-vdW-DF2": {"apart": {"CH2CN*": "C to 1 Mo; C to 3 Mo; N to 3 Mo", "O*": "O to 3 Mo", "CHCN*": "C to 3 Mo (×2); N to 3 Mo", "OH*": "O to 3 Mo"}, "along_the_path": {"before": {"eV_against_the_top_on_the_structures_mesh": -1.45, "parting_C1–H2_Å": 1.1, "forming_H2–O6_Å": 2.49, "bonded": "C to 2 Mo (×2); N to 3 Mo; O to 3 Mo"}, "top": {"eV_against_the_top_on_the_structures_mesh": 0.0, "parting_C1–H2_Å": 1.6, "forming_H2–O6_Å": 1.17, "bonded": "C to 2 Mo (×2); H to 1 Mo; N to 3 Mo; O to 3 Mo"}, "after": {"eV_against_the_top_on_the_structures_mesh": -0.41, "parting_C1–H2_Å": 2.96, "forming_H2–O6_Å": 0.97, "bonded": "C to 2 Mo; C to 3 Mo; N to 3 Mo; O to 3 Mo"}}, "at_the_top": {"bonds_to_the_slab_Å": {"C1–Mo(s)": [2.27, 2.37], "H2–Mo(s)": [2.07], "C4–Mo(s)": [2.12, 2.23], "N5–Mo(s)": [2.04, 2.23, 2.29], "O6–Mo(s)": [2.13, 2.16, 2.18]}, "own_bonds_Å": {"C1–H3": 1.1, "C1–C4": 1.41, "C4–N5": 1.34, "H2–O6": 1.17}, "bader_charge_e": -2.2, "bader_charges_e": {"C1": -0.46, "H2": 0.46, "H3": 0.07, "C4": 0.09, "N5": -1.21, "O6": -1.13}, "work_function_eV": {"clean": 4.84, "with_it": 4.7}, "d_band_centre_of_the_bonded_atoms_when_clean_eV": -0.21, "largest_move_of_a_slab_atom_Å": 0.15, "wavenumbers_cm-1": "1229i 244 264 285 309 366 387 451 474 491 555 674 932 1014 1103 1370 1497 3018", "structure_Å": "C1 0.00 0.00 1.94; H2 -0.93 1.30 1.97; H3 0.73 -0.06 2.76; C4 -0.91 -1.02 1.64; N5 -0.90 -2.35 1.43; O6 -1.64 2.06 1.43; Mo(s) 0.69 -1.35 0.11; Mo(s) -0.26 1.17 0.01; Mo(s) -2.26 -1.29 0.02; Mo(s) -1.18 -3.88 0.11; Mo(s) -1.24 3.75 0.11; Mo(s) -3.11 1.29 0.09"}}, "run_times": ["a search for a fragment's poses with the learned potential PET-MAD (69 atoms): 111 s on 16 vCPUs (AMD EPYC).", "a search for a step's saddles with the learned potential PET-MAD (70 atoms): 1,050 s on 16 vCPUs (AMD EPYC).", "rev-vdW-DF2 search for a saddle and its ends in our DFT code, with the learned potential PET-MAD choosing the steps, 2 runs (70 atoms): 357 to 543 s each on 16 vCPUs (AMD EPYC).", "rev-vdW-DF2 relaxation of a slab in our DFT code (64 atoms): 29 s on 16 vCPUs (AMD EPYC).", "rev-vdW-DF2 single point on a slab in our DFT code, with a search for lower electronic states, 3 runs (64 to 70 atoms): 19 to 294 s each on 16 vCPUs (AMD EPYC).", "r²SCAN+rVV10 single point on a slab in our DFT code, with a search for lower electronic states, 2 runs (64 to 70 atoms): 122 to 123 s each on 16 vCPUs (AMD EPYC).", "optB88-vdW single point on a slab in our DFT code, with a search for lower electronic states, 2 runs (64 to 70 atoms): 37 to 55 s each on 16 vCPUs (AMD EPYC).", "RPBE single point on a slab in our DFT code, with a search for lower electronic states, 2 runs (64 to 70 atoms): 32 to 40 s each on 16 vCPUs (AMD EPYC).", "searches for saddles and their ends with a learned potential, and not DFT (70 atoms): 14 s on one shared H100.", "rev-vdW-DF2 force constants of an adsorbate by finite differences in our DFT code (70 atoms): 736 s on 16 vCPUs (Intel Xeon)."]}